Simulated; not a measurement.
{"formula": "MgSb", "space_group": "Pbca", "property": "band gap under pressure", "method": {"name": "r²SCAN+rVV10, from cells of slightly less and more volume with the shape and atoms relaxed, at 0 K", "program": "dft", "known_error": "In our tests of r²SCAN on nine mostly stiff crystals without moments, the gap's dE/d ln V was on average 1.0 eV from the measured one and its dE/dP 7 meV per GPa, though a soft crystal's error per GPa can be many times that."}, "notes": ["The slopes leave out spin–orbit coupling, which can change them.", "The remaining notes are on the crystal's structure and ground state.", "Without spin–orbit coupling, a narrow gap in r²SCAN+rVV10 of a compound of Sb, Te, Hg or Tl can be too wide as well as too narrow."], "caution": "Some of these results are doubtful; see the notes after them.", "structure": {"cell": {"a": 6.42, "b": 8.471, "c": 7.898}, "sites": [["Mg", "8c", 0.0144, 0.1001, 0.1872], ["Sb", "8c", 0.167, 0.1069, 0.5499]], "relaxed_in": "r²SCAN+rVV10", "starting_structure": "a calculated one from the Alexandria database"}, "values": {"gap_slope_with_pressure_meV_per_GPa": -20.3, "gap_slope_with_log_volume_eV": 0.92, "least_direct_gap_slope_with_log_volume_eV": 0.82, "hydrostatic_bulk_modulus_GPa": 45.3}, "ground_state": {"method": "r²SCAN+rVV10", "program": "dft", "energy_above_hull_meV_per_atom": 48, "band_gap_eV": 0.54, "band_gap_with_spin_orbit_eV": 0.49, "magnetic_order": "none"}, "notes_on_the_results": {"notes": ["With 2% less and more volume (steps of 0.02 in ln V), and the shape and atoms relaxed, the pressure changes by +0.94 and −0.87 GPa, which is a bulk modulus of 45.3 GPa. Each 1% of volume changes a by 0.30%, b by 0.42% and c by 0.28%.", "The r²SCAN+rVV10 gap changes by −19 meV when squeezed and by +17 meV when stretched, so dE/d ln V is 0.92 eV and dE/dP is −20.3 meV per GPa.", "The least direct gap changes by −18 meV when squeezed and by +15 meV when stretched, so its dE/d ln V is 0.82 eV and its dE/dP is −18.0 meV per GPa.", "A slope of under 1 eV in the volume is within the method's error, so even its sign is unsure."]}, "run_times": {"this_property": ["r²SCAN+rVV10 relaxation in a fixed cell, 6 runs (16 atoms, 96 k-points): from 19 s (2 steps) to 31 s (4 steps) on 16 vCPUs (Intel Xeon), summing to 2.5 min.", "r²SCAN+rVV10 single point with band energies, 3 runs (16 atoms, bands at 33 k-points): from 13 s (54 k-points) to 15 s (48 k-points) on 16 vCPUs (Intel Xeon), summing to 42 s.", "Together these used 52 vCPU-minutes."]}}